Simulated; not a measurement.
{"formula": "Rh3InSnSe2", "space_group": "R-3m", "property": "Seebeck coefficient against doping and temperature", "of": {"carriers": "electrons"}, "method": {"name": "Boltzmann equation at a constant relaxation time, on HSE06's bands with spin–orbit coupling, as our own script fitted them to its levels and r²SCAN's", "program": "The DFT code and BoltzTraP2 26.3.1", "known_error": "In our tests on five undoped semimetals at 300 K, it had the wrong sign in two, and missed the measured coefficients by 8 to 79 μV/K, while it gave another, Fe₂VAl, a false gap of about 1 eV. In later tests with the DFT code on ScAs and WSi₂, whose bands overlap by over 1 eV, it had the right signs, and missed their small coefficients by up to 7 μV/K. Our only test on a doped crystal whose bands overlap by over 0.1 eV in r²SCAN was Cu₃SbSe₄, which is really a semiconductor, and there it missed measured coefficients by up to 370 μV/K."}, "notes": ["Each mass is that of one parabolic band with as many electrons and the same conductivity or Seebeck coefficient. Those are of the electrons alone, and count the undoped crystal's own among them.", "The values without an axis are for grains of all orientations side by side.", "While one sign of carrier conducts, the coefficient depends on how the relaxation time changes with energy, and not on its length. The second set of values has scattering in proportion to the density of states, which in doped crystals missed measurements by more, nearly always falling short, and sometimes had the wrong sign. Among undoped semimetals it had the measured sign in CoSi, NbP, NbAs, TaAs and ScAs, but on r²SCAN's bands not in Fe₂VAl.", "Doping only moves the Fermi level in the static crystal's bands, which is crude at 10²¹ per cm³. Phonon drag and polarons are left out, and whether the crystal can be so doped or so heated isn't calculated."], "caution": "Some of these results are doubtful; see the notes after them.", "structure": {"cell": {"a": 5.733, "c": 13.841}, "sites": [["Rh", "9d", 0.5, 0, 0.5], ["In", "3b", 0, 0, 0.5], ["Sn", "3a", 0, 0, 0], ["Se", "6c", 0, 0, 0.2909]], "relaxed_in": "r²SCAN", "starting_structure": "a calculated one, made by putting other elements into a structure from the Materials Project or the Crystallography Open Database and relaxing it with the learned potential PET-OMat"}, "values": {"net_doping_per_cm3": [1e+18, 1e+19, 1e+20, 1e+21], "seebeck_coefficient_microvolt_per_K": {"300 K": [-19, -20, -22, -30], "600 K": [-25, -26, -30, -51], "900 K": [-20, -20, -26, -56]}, "seebeck_coefficient_with_scattering_by_density_of_states_microvolt_per_K": {"300 K": [59, 58, 51, 24], "600 K": [82, 83, 85, 67], "900 K": [67, 67, 71, 80]}, "seebeck_coefficient_by_axis_microvolt_per_K": {"a": {"300 K": [-17, -17, -19, -28], "600 K": [-22, -22, -26, -48], "900 K": [-18, -18, -23, -52]}, "c": {"300 K": [-26, -27, -28, -33], "600 K": [-34, -34, -39, -58], "900 K": [-24, -25, -31, -64]}}, "conductivity_over_relaxation_time_1e18_per_ohm_m_s": {"300 K": [55, 55, 57, 76], "600 K": [58, 58, 59, 76], "900 K": [64, 64, 65, 78]}, "conductivity_over_relaxation_time_by_axis_1e18_per_ohm_m_s": {"a": {"300 K": [58, 58, 60, 77], "600 K": [61, 61, 62, 78], "900 K": [67, 67, 68, 80]}, "c": {"300 K": [49, 50, 52, 73], "600 K": [52, 52, 54, 72], "900 K": [58, 58, 59, 74]}}, "undoped_seebeck_coefficient_microvolt_per_K": {"300 K": -19, "600 K": -25, "900 K": -20}, "undoped_seebeck_coefficient_with_scattering_by_density_of_states_microvolt_per_K": {"300 K": 59, "600 K": 82, "900 K": 67}, "undoped_seebeck_coefficient_by_axis_microvolt_per_K": {"a": {"300 K": -16, "600 K": -22, "900 K": -18}, "c": {"300 K": -26, "600 K": -34, "900 K": -24}}, "undoped_conductivity_over_relaxation_time_1e18_per_ohm_m_s": {"300 K": 55, "600 K": 58, "900 K": 64}, "undoped_conductivity_over_relaxation_time_by_axis_1e18_per_ohm_m_s": {"a": {"300 K": 58, "600 K": 61, "900 K": 67}, "c": {"300 K": 49, "600 K": 52, "900 K": 58}}, "undoped_carriers_of_each_sign_per_cm3": {"300 K": 3.9e+20, "600 K": 4.4e+20, "900 K": 5.3e+20}, "fermi_level_above_the_conduction_band_bottom_eV": {"300 K": [0.08, 0.08, 0.09, 0.17], "600 K": [0.06, 0.06, 0.07, 0.15], "900 K": [0.03, 0.03, 0.04, 0.13]}, "conductivity_mass_in_electron_masses": {"300 K": [0.69, 0.69, 0.7, 0.8], "600 K": [0.77, 0.77, 0.78, 0.85], "900 K": [0.86, 0.86, 0.86, 0.92]}, "seebeck_mass_in_electron_masses": {"300 K": [2.2, 2.2, 2.2, 2.6], "600 K": [2.4, 2.5, 2.5, 2.7], "900 K": [2.5, 2.5, 2.5, 2.6]}, "highest_power_factor_over_relaxation_time_1e10_W_per_m_K2_s": {"300 K": 6.7, "600 K": 20, "900 K": 24}, "doping_at_that_power_factor_per_cm3": {"300 K": 1e+21, "600 K": 1e+21, "900 K": 1e+21}, "seebeck_coefficient_at_that_power_factor_microvolt_per_K": {"300 K": -30, "600 K": -51, "900 K": -56}, "overlap_of_these_bands_eV": 0.93}, "ground_state": {"method": "r²SCAN", "program": "dft", "energy_above_hull_meV_per_atom": 27, "magnetic_order": "none"}, "notes_on_the_results": {"notes": ["The bands are r²SCAN's, corrected by a fit to HSE06's own levels at 55 k-points. Near the edges the fit misses a point that is left out of it by about 13 meV, on average.", "The bands have an overlap of 0.93 eV, against an overlap of 0.96 eV in r²SCAN with spin–orbit coupling. A narrow gap or an overlap can change much with the method, and these results with it. HSE06 was made self-consistent on a thin k-mesh, which can widen a narrow gap by about 0.05 eV.", "Within 0.3 eV of their bottom, the conduction bands have minima at a point near k = (0.36, 0.36, 0) (6 valleys) and at Γ (one valley, 0.23 eV higher). Here k is in the reciprocal axes of the conventional cell. Valleys with a barrier of under 15 meV between them count as one.", "BoltzTraP2 interpolated the bands from 806 k-points that symmetry leaves distinct, and misses further points in and around the overlap by about 3 meV.", "If the real crystal has a gap, even HSE06 may leave it too narrow or closed, since the structure was relaxed without one, which can move the bonds that set it.", "The undoped crystal's own electrons and holes change the coefficient by 10 μV/K or more up to 10²¹ per cm³ at 300 K, up to 10²¹ at 600 K and up to 10²¹ at 900 K, and the second set's often at heavier doping and lower temperature too. Those values hang on the overlap, and on giving electrons and holes the same relaxation time.", "The undoped values hang on the overlap, and the coefficient above all on the assumption that electrons and holes have the same relaxation time. At 300, 600 and 900 K the two sets disagree even in its sign, so the bands alone don't settle it.", "The highest power factor is sought among the dopings of 10¹⁷ to 10²¹ per cm³ that give the coefficient the carriers' own sign, and leave the Fermi level within 0.5 eV of the overlap. At 300, 600 and 900 K it is still rising at one of those limits. At 300, 600 and 900 K its coefficient is under 100 μV/K in size, so the carriers' own conduction of heat would leave a poor thermoelectric."]}, "run_times": {"this_property": ["r²SCAN+SOC single point with band energies, 11 runs (7 atoms, 432 k-points): from 12 s (bands at 6 k-points) to 28 s (bands at 129 k-points) on 16 vCPUs (AMD EPYC), summing to 3.9 min.", "Gaussian-process model of a hybrid's correction to the bands, 4 runs: 2 s each on 4 vCPUs (AMD EPYC), summing to 8 s.", "HSE06+SOC single point with band energies, 3 runs (7 atoms, 3×3×3 k-mesh, light settings): from 68 s to 84 s (both of those: bands at 15 k-points) on 16 vCPUs (AMD EPYC), summing to 3.8 min.", "BoltzTraP2, band interpolation and Boltzmann transport (7 atoms, 7 bands, 806 irreducible k-points): 36 s on 4 vCPUs (AMD EPYC).", "BoltzTraP2, band interpolation and search for valleys (7 atoms, 7 bands, 806 irreducible k-points): 28 s on 4 vCPUs (AMD EPYC).", "Together these used 2.1 vCPU-hours."]}}